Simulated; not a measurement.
{"series": "Core levels after a step on hydroxylated wurtzite ZnO(10-10), with 3.0 terminal OH, 3.0 bridging OH and 3.0 H₂O per nm²: a precursor of Al binds at O–H and loses Me as CH₄", "what_changes": "the rest of the precursor", "about": "These values are gathered from the members' own records, and the series may have further members that aren't given here. A pair of members is compared in the methods that have both. The methods disagree on it if two put it in opposite orders, each by more than any stated margin, and it's otherwise too close to tell if one is within that margin. Signs are counted likewise. A percentage is null where the mean size is within the margin. Agreement between methods doesn't show that they're right.", "quantities": [{"quantity": "Al 2p3/2 binding energy from the clean face's vacuum level, in eV", "methods_and_checks": ["Plane-wave PAW DFT in VASP 6.6.1, as the difference of total energies with and without a core hole, corrected on a surface for the hole's periodic images. Each functional takes the same structure, which r²SCAN+rVV10 in our DFT code relaxed, mostly from a learned potential's proposal. Each element's binding energies are tied to one measured line, so the functionals' agreement on their size shows little, and it's their changes between members that test them. The runs have a frozen core, and on our test molecules r²SCAN's 2p shifts of Al, Si, P and S were on average 6 to 7% larger than all-electron PySCF's, by up to 0.6 eV, and some metals' were off by as large a share or more. A small shift whose initial- and final-state parts nearly cancel can be off by a larger one. A member with unlike atoms of an element gives the sort that its note names. Unless the quantity names an element, that atom can be of another element from one member to the next, as the one that binds comes first. Outside metals each face has its own zero, its vacuum level, so a change of binding energy between faces includes that of their potentials, and spectra wouldn't show it as it stands. Members can differ in their site and coverage, and their own records have the known errors."], "members": [{"member": "AlMe₂(OiPr) monomer", "note": "2p3/2 of Al in C4H10AlO, bonded to O and C, and to 2 O of the surface; its sort is unchecked against measurements", "r²SCAN": 78.22, "HSE06": 78.24, "PBEsol": 78.03}, {"member": "AlMe₃ monomer", "note": "2p3/2 of Al in C2H6Al, bonded to 2 C, and to 2 O of the surface; its sort is unchecked against measurements", "r²SCAN": 77.62, "HSE06": 77.62, "PBEsol": 77.45}], "agreement": {"margin": 0.1, "all methods": {"on_each_member's_sign": {"agree": 2, "disagree": 0}, "on_each_pair's_order": {"agree": 1, "disagree": 0}}, "HSE06 against r²SCAN": {"on_each_member's_sign": {"agree": 2, "disagree": 0}, "on_each_pair's_order": {"agree": 1, "disagree": 0}, "mean_difference": 0.01, "mean_absolute_difference_as_percent_of_the_mean_size": 0.0, "mean_absolute_difference_in_changes_between_members_as_percent_of_their_mean_size": 3.3}, "PBEsol against r²SCAN": {"on_each_member's_sign": {"agree": 2, "disagree": 0}, "on_each_pair's_order": {"agree": 1, "disagree": 0}, "mean_difference": -0.18, "mean_absolute_difference_as_percent_of_the_mean_size": 0.2, "mean_absolute_difference_in_changes_between_members_as_percent_of_their_mean_size": 3.3}}}, {"quantity": "C 1s binding energy from the clean face's vacuum level, in eV", "methods_and_checks": ["Plane-wave PAW DFT in VASP 6.6.1, as the difference of total energies with and without a core hole, corrected on a surface for the hole's periodic images. Each functional takes the same structure, which r²SCAN+rVV10 in our DFT code relaxed, mostly from a learned potential's proposal. Each element's binding energies are tied to one measured line, so the functionals' agreement on their size shows little, and it's their changes between members that test them. The runs have a frozen core, and on our test molecules r²SCAN's 2p shifts of Al, Si, P and S were on average 6 to 7% larger than all-electron PySCF's, by up to 0.6 eV, and some metals' were off by as large a share or more. A small shift whose initial- and final-state parts nearly cancel can be off by a larger one. A member with unlike atoms of an element gives the sort that its note names. Unless the quantity names an element, that atom can be of another element from one member to the next, as the one that binds comes first. Outside metals each face has its own zero, its vacuum level, so a change of binding energy between faces includes that of their potentials, and spectra wouldn't show it as it stands. Members can differ in their site and coverage, and their own records have the known errors."], "members": [{"member": "AlMe₂(OiPr) monomer", "note": "1s of C in C4H10AlO, bonded to H, O and 2 C; its sort is unchecked against measurements", "r²SCAN": 290.94, "HSE06": 291.06, "PBEsol": 290.89}, {"member": "AlMe₃ monomer", "note": "1s of C in C2H6Al, bonded to 3 H and Al; its sort is unchecked against measurements", "r²SCAN": 287.85, "HSE06": 287.94, "PBEsol": 287.86}], "agreement": {"margin": 0.1, "all methods": {"on_each_member's_sign": {"agree": 2, "disagree": 0}, "on_each_pair's_order": {"agree": 1, "disagree": 0}}, "HSE06 against r²SCAN": {"on_each_member's_sign": {"agree": 2, "disagree": 0}, "on_each_pair's_order": {"agree": 1, "disagree": 0}, "mean_difference": 0.105, "mean_absolute_difference_as_percent_of_the_mean_size": 0.0, "mean_absolute_difference_in_changes_between_members_as_percent_of_their_mean_size": 1.0}, "PBEsol against r²SCAN": {"on_each_member's_sign": {"agree": 2, "disagree": 0}, "on_each_pair's_order": {"agree": 1, "disagree": 0}, "mean_difference": -0.02, "mean_absolute_difference_as_percent_of_the_mean_size": 0.0, "mean_absolute_difference_in_changes_between_members_as_percent_of_their_mean_size": 1.9}}}, {"quantity": "shift from the substrate's own line, of a surface atom that the species has changed, in eV", "methods_and_checks": ["Plane-wave PAW DFT in VASP 6.6.1, as the difference of total energies with and without a core hole, corrected on a surface for the hole's periodic images. Each functional takes the same structure, which r²SCAN+rVV10 in our DFT code relaxed, mostly from a learned potential's proposal. Each element's binding energies are tied to one measured line, so the functionals' agreement on their size shows little, and it's their changes between members that test them. The runs have a frozen core, and on our test molecules r²SCAN's 2p shifts of Al, Si, P and S were on average 6 to 7% larger than all-electron PySCF's, by up to 0.6 eV, and some metals' were off by as large a share or more. A small shift whose initial- and final-state parts nearly cancel can be off by a larger one. A member with unlike atoms of an element gives the sort that its note names. Unless the quantity names an element, that atom can be of another element from one member to the next, as the one that binds comes first. Outside metals each face has its own zero, its vacuum level, so a change of binding energy between faces includes that of their potentials, and spectra wouldn't show it as it stands. Members can differ in their site and coverage, and their own records have the known errors."], "members": [{"member": "AlMe₂(OiPr) monomer", "note": "1s of surface O bonded to H and Zn, and to Al of the species; the mean of 1 at 1.30 and 1 at 2.36 in r²SCAN; its sort is unchecked against measurements", "r²SCAN": 1.83, "HSE06": 1.85, "PBEsol": 1.65}, {"member": "AlMe₃ monomer", "note": "1s of surface O bonded to H and Zn, and to Al of the species; the mean of 1 at 1.17 and 1 at 2.22 in r²SCAN; its sort is unchecked against measurements", "r²SCAN": 1.69, "HSE06": 1.71, "PBEsol": 1.52}], "agreement": {"margin": 0.1, "all methods": {"on_each_member's_sign": {"agree": 2, "disagree": 0}, "on_each_pair's_order": {"agree": 1, "disagree": 0}}, "HSE06 against r²SCAN": {"on_each_member's_sign": {"agree": 2, "disagree": 0}, "on_each_pair's_order": {"agree": 1, "disagree": 0}, "mean_difference": 0.02, "mean_absolute_difference_as_percent_of_the_mean_size": 1.1, "mean_absolute_difference_in_changes_between_members_as_percent_of_their_mean_size": 0.0}, "PBEsol against r²SCAN": {"on_each_member's_sign": {"agree": 2, "disagree": 0}, "on_each_pair's_order": {"agree": 1, "disagree": 0}, "mean_difference": -0.175, "mean_absolute_difference_as_percent_of_the_mean_size": 9.9, "mean_absolute_difference_in_changes_between_members_as_percent_of_their_mean_size": 7.1}}}]}